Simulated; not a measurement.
{"formula": "La2RhAu", "space_group": "Amm2", "property": "orbital make-up of the electronic states", "method": {"name": "r²SCAN, with Löwdin's projections of the states", "program": "our DFT code", "known_error": "In our tests on 61 crystals, our DFT code and VASP agreed within 0.05 eV on a centre and 1 point on a share nine times in ten, but another choice of orbitals often changes a share by 10 to 60% of itself, and typically moves a centre by 0.1 eV, or by 0.3 for an early metal's d and 0.7 for a metal's p."}, "notes": ["Our DFT code projects the states on free atoms' orbitals, made orthogonal by Löwdin's method, and our own script averages over energy, so counts and shares are approximate.", "A shell's centre is the mean energy of the middle 80% of its filled states, over all its element's atoms, and its marks are the means around their 10% and 90% points. Its count includes its share of the bonds, so a formally empty shell has one too.", "Energies are from the Fermi level, and states are counted down to −12 eV, or −17 for La 5d. A shell may have gaps between its marks, so its centre is a mean and needn't be a level. Weight in a distant band can pull a mark far out, and the centre too.", "Densities of states are of both spins, and are converged to about 5%, except beside narrow peaks and in dips. Those at the Fermi level are averaged over about 0.1 eV, so beside a steep edge they take in its tail.", "The rest of the states lies in shells that aren't named, such as most elements' outer s, or in no orbital, as between the atoms. Most metals' empty p shells aren't projected on, so their neighbours' counts and shares take in part of that weight.", "The d shell of La is wide enough to take in part of the neighbours' states, so its weight in the filled states and at the Fermi level can be too high.", "The f shell of La is empty in the free atom, so its count is mixed in from other states, and its weight in the filled states and at the Fermi level depends much on the projection.", "These states are calculated without spin–orbit coupling, which would split Au 5d."], "structure": {"cell": {"a": 4.601, "b": 4.133, "c": 10.831}, "sites": [["La", "2a", 0, 0, 0], ["La", "2b", 0.5, 0, 0.2857], ["Rh", "2a", 0, 0, 0.7584], ["Au", "2b", 0.5, 0, 0.5718]], "relaxed_in": "r²SCAN", "starting_structure": "a calculated one from the Alexandria database"}, "values": {"filled_shells": {"La 5d": {"electrons_per_atom": 2.2, "centre_eV": -2.26, "lower_mark_eV": -5.2, "upper_mark_eV": -0.3}, "La 4f": {"electrons_per_atom": 0.2, "centre_eV": -2.16, "lower_mark_eV": -5.0, "upper_mark_eV": -0.3}, "Rh 4d": {"electrons_per_atom": 8.4, "centre_eV": -2.35, "lower_mark_eV": -3.1, "upper_mark_eV": -1.6}, "Au 5d": {"electrons_per_atom": 9.5, "centre_eV": -5.23, "lower_mark_eV": -5.5, "upper_mark_eV": -4.7}}, "states_at_the_fermi_level_per_eV_per_atom": 0.6, "mean_states_per_eV_per_atom_in_ranges_from_the_fermi_level": {"−1.5 to 0 eV": 0.54, "−0.3 to 0 eV": 0.63, "0 to 0.3 eV": 0.69, "0 to 1.5 eV": 0.94}, "shares_at_the_fermi_level_percent": {"La 5d": 60, "Rh 4d": 7, "La 4f": 6, "Au 5d": 2, "the rest": 26}, "states_at_the_fermi_level_per_eV_per_atom_of_its_element": {"La 5d": 0.72, "La 4f": 0.07, "Rh 4d": 0.16, "Au 5d": 0.041}}, "ground_state": {"method": "r²SCAN", "program": "our DFT code", "energy_above_hull_meV_per_atom": 15, "magnetic_order": "none"}, "notes_on_the_results": {"notes": ["Within 1.5 eV of the Fermi level the density of states, per eV and atom and averaged over about 0.1 eV, is highest (1.40) at the upper end of that range. Within 1.5 eV of the Fermi level it is lowest (0.25) at −1.00 eV.", "The remaining notes are on the crystal's structure and ground state.", "Another structure of this formula, one from Alexandria in space group P2_1/m, lies 10 meV per atom below the crystal."]}, "run_times": {"this_property": ["Our DFT code, r²SCAN single point with density of states (4 atoms, 648 k-points, 4,046-point k-mesh for the density of states): 29 s on 16 vCPUs (AMD EPYC)."]}}